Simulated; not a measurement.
{"formula": "SrPdSnSi2", "space_group": "I4mm", "property": "Mössbauer parameters", "of": {"nucleus": "119Sn"}, "method": {"name": "r²SCAN", "program": "dft", "known_error": "In our tests its isomer shifts missed 27 measured ones by 0.12 mm/s on average, and its splittings were typically a quarter off, and too large for tin(II)."}, "notes": ["The parameters are for atoms at rest. Velocities are for the γ ray of 23.87 keV. The splitting has the sign of eQVzz, for the excited level's tabulated quadrupole moment Q of −132 mb (Stone, IAEA, INDC(NDS)-0833, 2021).", "The isomer shift is against CaSnO₃ or SnO₂, from the density at the nucleus by a straight line that is fitted to the measured shifts of 27 sites. How well it ranks similar crystals hasn't been tested.", "Spin–orbit coupling is left out, which can move the gradients at and beside Sn. In our tests it moved some heavy elements' by next to nothing, and Bi's in Bi₂Se₃ by over half."], "structure": {"cell": {"a": 4.513, "c": 10.477}, "sites": [["Sr", "2a", 0, 0, 0], ["Pd", "2a", 0, 0, 0.3454], ["Sn", "2a", 0, 0, 0.6026], ["Si", "4b", 0, 0.5, 0.2547]], "relaxed_in": "r²SCAN", "starting_structure": "a calculated one from the Open Quantum Materials Database"}, "values": {"sites": {"Sn": {"isomer_shift_mm_per_s": 1.97, "quadrupole_splitting_mm_per_s": 0.64, "Vzz_1e21_V_per_m2": -7.67, "asymmetry": 0, "Vzz_axis": "along c (towards a neighbouring Pd)"}}}, "ground_state": {"method": "r²SCAN", "program": "dft", "energy_above_hull_meV_per_atom": 91, "magnetic_order": "none"}, "notes_on_the_results": {"notes": ["By Löwdin's projections, Sn's valence shell holds 1.30 s and 2.68 p electrons, of which the p orbital along the axis of Vzz holds 0.97 electrons, and the two across it 0.86 each on average. These counts move charge from anions to cations, so they compare only between sites with like neighbours, and to about 0.03 electron. In our tests an imbalance of under 0.2 electron followed the gradient poorly. In a few test crystals an s electron was worth about +3.6 mm/s of shift, and a p electron −0.4."]}, "run_times": {"this_property": ["r²SCAN single point with electric field gradients, 2 runs (5 atoms): 17 s (1,728 k-points) and 32 s (3,888 k-points) on 4 vCPUs (AMD EPYC).", "r²SCAN single point (5 atoms, 864 k-points): 18 s on 4 vCPUs (Intel Xeon).", "Together these used 4.5 vCPU-minutes."]}}